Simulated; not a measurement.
{"formula": "Ca2GaRuO6", "space_group": "P2_1/c", "property": "magnetic ordering temperature, exchange couplings and magnons", "method": {"name": "r²SCAN fit to collinear orders' energies, with a classical Monte Carlo", "program": "The DFT code and UppASD 6.0.2", "known_error": "On insulators in our tests, it came within a quarter of the measured ordering temperature for 8 of 17, and was mostly too high."}, "notes": ["These values belong to the calculated collinear order, which may well not be the real one, and another order would have others.", "The couplings are from the energies of collinear orders, with the relaxed crystal held. 21 runs were made, in cells of up to 40 atoms. The k-meshes have 18 to 36 points.", "The Curie–Weiss temperature is much rougher than an ordering temperature, and can have the wrong sign where couplings compete.", "A coupling's neighbours are the number of such pairs that an atom of its first site has, on average.", "With the same couplings, quantum spins S would have mean-field and Curie–Weiss temperatures (S + 1)/S times as large as these classical ones.", "The remaining notes are on the crystal's structure and ground state.", "r²SCAN can choose the wrong magnetic order, or give one to a crystal that really has none."], "caution": "Some of these results are doubtful; see the notes after them.", "structure": {"cell": {"a": 5.35, "b": 5.465, "c": 9.299, "beta": 125.12}, "sites": [["Ca", "4e", 0.2605, 0.0502, 0.7491], ["Ga", "2a", 0, 0, 0], ["Ru", "2d", 0.5, 0, 0.5], ["O", "4e", 0.1662, 0.0219, 0.2511], ["O", "4e", 0.2498, 0.7047, 0.0436], ["O", "4e", 0.3425, 0.2083, 0.0447]], "relaxed_in": "r²SCAN", "starting_structure": "a calculated one from the Alexandria database"}, "values": {"neel_temperature_K": null, "mean_field_temperature_K": 48, "curie_weiss_temperature_K": -138, "model_keeps_the_order": null, "magnon_bandwidth_meV": null, "mean_spins_with_what_they_induce_μB": {"Ru": 3.0}, "chief_couplings": [{"pair": "Ru–Ru", "distance_Å": 5.35, "neighbours": 2, "spins": "opposed", "J_meV": -2.03}, {"pair": "Ru–Ru", "distance_Å": 5.39, "neighbours": 8, "spins": "half opposed", "J_meV": -2.91}, {"pair": "Ru–Ru", "distance_Å": 5.46, "neighbours": 2, "spins": "opposed", "J_meV": -4.13}]}, "ground_state": {"method": "r²SCAN", "program": "dft", "energy_above_hull_meV_per_atom": 0, "magnetic_order": "antiferromagnetic"}, "notes_on_the_results": {"notes": ["They are fitted to E = −Σ J e·e over pairs of unit vectors, so a positive J favours parallel spins. There are 7 couplings, out to 9.3 Å, which take in those of longer bonds. Of the couplings, 3 are too small to tell from none, and taken as none. The fit has no separate term for one bond within that reach. The fit misses the energies by 0.27 meV per spin, where those energies span 24 meV per spin. So large a misfit could hide weak couplings that matter, so the results are rough.", "All of one atom's couplings add up to: Ru +12.3 meV. In such a sum each counts as positive where it favours this order. In the model, parallel spins lie 24 meV per spin above this order, with the structure held.", "Cooled in UppASD, the model ends in a spiral or canted state, 0.03 meV per spin below this order. That gain is 0.5% of the cooled state's energy. In that state the Ru–Ru pairs at 5.39 Å that are parallel in this order have a mean cosine of −0.71, and the Ru–Ru pairs at 5.46 Å that are opposed in this order have a mean cosine of 0.00. The gain is under twice what the fit misses its own energies by, so it doesn't show which state is really lower.", "In a classical Monte Carlo (UppASD) the cooled state orders at 17 K, against 48 K in mean field. Since that state isn't the collinear order that was calculated, only the mean-field figure, which is nearly the same for both, is given as a value. In one direction the order has next to no stiffness, so the Monte Carlo's figure depends much on the shape of the sample that was simulated, and isn't given as a value.", "The remaining notes are on the crystal's structure and ground state.", "Without a U, the gap in r²SCAN of a compound with moments on an open d shell can be several times too narrow.", "The ground state leaves out spin–orbit coupling, which is strong on Ru, and can change or remove the moments, and with them the order and any gap."]}, "run_times": {"this_property": ["r²SCAN single point, 20 runs (spin-polarised): from 9 s (20 atoms, 36 k-points) to 26 s (40 atoms, 3×3×3 k-mesh) on 16 vCPUs (AMD EPYC), summing to 5.2 min.", "r²SCAN single point (20 atoms, 36 k-points, spin-polarised): 15 s on 4 vCPUs (AMD EPYC).", "UppASD, classical Heisenberg Monte Carlo temperature scan with the model's ground state (4 spins and 24 couplings per cell, supercells of some thousands of spins): 34 s on 16 vCPUs (AMD EPYC).", "Together these used 94 vCPU-minutes."]}}